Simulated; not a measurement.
{"property": "capture of carriers at a defect's level", "host": "monoclinic HfO₂", "formula": "HfO2", "space_group": "P2_1/c", "defect": "Si on a site of Hf next to an interstitial N", "symbol": "Si_Hf–N_i", "level": "(+3/+2)", "method": "Every value is calculated by DFT, and not measured, in our plane-wave PAW DFT code. Each is under its method's name: the screened hybrid HSE06; DD-r²SCAN, which is r²SCAN with a share of 1/ε∞ = 0.22 of unscreened exact exchange; the middle-range hybrid HISS; or plain r²SCAN, whose gap is too narrow. The cell has 144 sites, on r²SCAN's lattice, with one mean-value k-point and smooth cutoffs centred on 510 eV (HSE06 and HISS) and 540 eV (DD-r²SCAN and r²SCAN). Each charge's start came from a search of many sites, shapes and spins in r²SCAN and HSE06, on an earlier build. HSE06 relaxed those starts. To find two states that a downhill path joins, one charge's structure is then given the other charge and relaxed. Each method relaxed both states at those spins, and followed each along the line through the minima, with closed shells kept unpolarised. Lower electronic states were searched for at both minima's structures, and not at the other points. The points take a looser SCF tolerance than the default, which moved a test's energy by under 0.2 meV. Where the carrier leaves its orbital on the defect, the difference of the two curves is extended as a straight line. Levels have Kumagai and Oba's correction (Phys. Rev. B 89, 195205), and count from that method's own band edges. The ions beyond the cell are added, as a second vibration that a point charge displaces, to the relaxation energies, Huang–Rhys factors, light, barriers and cross-sections. Cross-sections follow Alkauskas, Yan and Van de Walle (Phys. Rev. B 90, 075202), on each method's anharmonic curves. All take HSE06's electron–phonon coupling with the bands within 26 meV of the edge, uncorrected for the cell's charge, and a point charge's Sommerfeld factor at HSE06's harmonic mean mass. That analysis is by our own code. There is no spin–orbit coupling, dispersion term, vibrational entropy or narrowing of the gap by vibrations.", "lab_check": {"result": "This kind missed most of the marks that were set before it was compared with measurements. Only its levels passed. The figures are HSE06's, mostly for Si, Ge and GaN, and no gate oxide or silicon nitride was checked.", "levels": "Passed in HSE06 and DD-r²SCAN, and missed in the other two. 55 of 57 were found, and missed by 0.13 eV on average (10% of the gap), and by up to 0.67. DD-r²SCAN's missed by 0.13, HISS's by 0.18 and r²SCAN's by 0.28. Differences within a host missed by 0.14 eV, which is 90% of their mean size, though those over 0.2 eV had the right sign in 93% of pairs. The only three in oxides (Ga₂O₃ and ZnO) were all about 0.4 eV too shallow (34 to 71% of their depth). HSE06's gaps of GaN and AlN are 8% too narrow, and the other hybrids' 5 to 16% too wide. Oxides' gaps may be further off.", "relaxation_energies": "Missed. 20 were too large by 0.17 eV on average (53% of the measured mean), as an offset and not a factor, and the other hybrids' were larger still. In GaN about 0.07 eV of that comes from how the measured ones are defined. Changes within a host were good to 28%, and those over 0.1 eV had the right sign in 96% of pairs. Ten phonon energies were 37% too low, largely as they leave out the ions beyond the cell.", "light": "Missed. All 16 energies were too low, by 0.45 eV on average (17%; DD-r²SCAN's missed by 12% and HISS's by 11%) and by up to 1.3 in ZnO, though changes over 0.2 eV within a host all had the right sign. Ten widths in GaN were within 11% on average, but their order was unreliable.", "cross_sections": "Missed badly. 30 of 44 got a value. The 16 that release under three times their relaxation energy were off by a median factor of 10, and by up to 10⁵. The other 14 were off by a median factor of about 6,000, and by up to 10¹⁰ or more, nearly all too low, as were all 7 at attractive centres.", "barriers": "Missed. The cross-sections' own had a value for only 11, which missed by 0.02 eV on average, or as much as their size. Of the 16 classical barriers on the curves, 8 were under 0.1 eV, and the rest were 0.12 to 2.3 eV. So a high barrier or a small cross-section here doesn't show that the real capture is slow."}, "known_error": "A random sample, of 69 levels of 25 defects, was repeated in HSE06 in a cell about twice as large, at one k-point. In gaps over 2 eV the levels moved by 0.3% of the gap on average, the relaxation energies by 1.5% of their mean and the barriers by 5% of theirs. In narrower gaps those were 1.3%, 7% and 27%, the last mostly in a few cases. Cross-sections typically moved under twofold, but at worst by over 10⁵ (in Ge). By the later, fuller set of those repeats, about one in nine distances between the minima, and one in seven Huang–Rhys factors, moved by 10% or more. Searching 26 crossings in all coordinates changed their barriers by about 20% of their mean, and lowered 5 by over 0.1 eV. In a small cell, VASP's HSE06 repeated 172 sums of the two relaxation energies to 0.3% of their mean in the wider gaps, and to 0.5% in the narrower. In one more it ended in another electronic state, and was 55% higher. A barrier that rests on an extended curve is rough. Searching 61 defects again, with three times the random moves, found a lower state at 7 of their 183 stable charges (4%).", "definitions": "Q is the mass-weighted distance along the straight line from the higher charge's minimum (x = 0) to the lower's (x = 1). A charge's relaxation energy is its energy at the other's structure above its own minimum. Its phonon energy is from the cell's curvature along Q about that minimum, and its Huang–Rhys factor counts the phonons in its relaxation. A barrier on the curves is the least classical energy at which the two states meet, with the carrier at its band's edge. Tunnelling or a crossing off the line can make a real activation energy far lower, and a repulsive centre's field adds to it. Marcus's is (released − λ)²/4λ, for the mean relaxation energy λ, where the two are within twofold. A capture is inverted if it releases more than the final charge's relaxation energy. Light's energies are vertical ones, between the level and that band's edge. They're given where they lie in the gap and both charges keep the carrier on the defect, and don't show that it glows. A width is at half height, for a Gaussian. It takes one vibration along the line for all those in the cell, and so is narrower than they would give wherever soft and stiff ones both take part. A cross-section is for direct capture by many phonons alone, into one final structure, and is the coefficient over √(3kT/m), with the density-of-states mass. It leaves out capture through excited or hydrogen-like states, other vibrations, Auger capture and light, so a real one can be far larger. The carrier is taken to be in its band, though many oxides trap holes by themselves. A host's atom between the sites, with an empty site beside it, has sometimes just swung aside by about 1 Å, with its bonds whole. A small v is a vacancy.", "notes_with_values_in_HSE06_unless_they_name_another_method": ["In this host HSE06 traps a hole with no defect, about 0.11 eV from its band's edge. So a defect binds one only by as much as its level is deeper than that.", "Some of these results are doubtful; see the notes after them."], "band_gap_eV": {"HSE06": 5.72, "DD-r²SCAN": 6.58, "HISS": 6.58, "r²SCAN": 4.59}, "level_above_valence_band_eV": {"HSE06": 1.11, "DD-r²SCAN": 1.38, "HISS": 1.44, "r²SCAN": 0.45}, "distance_between_the_minima_u½Å": {"HSE06": 2.35, "DD-r²SCAN": 2.35, "HISS": 2.38, "r²SCAN": 2.17}, "longest_move_of_an_atom_Å": {"HSE06": 0.16, "DD-r²SCAN": 0.16, "HISS": 0.16, "r²SCAN": 0.13}, "part_of_each_relaxation_energy_from_ions_beyond_the_cell_eV": 0.28, "states": [{"charge": 3, "net_spin_μB": 0, "structure_in_HSE06": "One Si lies 0.85 Å from a 7-fold site of Hf, with 4 O at 1.63 to 1.82 Å and 1 N at 1.86 Å. One N lies between the sites, with 2 O at 1.22 to 1.23 Å and 1 Si at 1.86 Å. Those two atoms are 1.86 Å apart.", "relaxation_energy_eV": {"HSE06": 1.33, "DD-r²SCAN": 1.39, "HISS": 1.49, "r²SCAN": 1.07}, "phonon_energy_meV": {"HSE06": 40, "DD-r²SCAN": 41, "HISS": 42, "r²SCAN": 39}, "Huang_Rhys_factor": {"HSE06": 30.0, "DD-r²SCAN": 30.0, "HISS": 32.0, "r²SCAN": 23.0}}, {"charge": 2, "net_spin_μB": 1, "structure_in_HSE06": "One Si lies 0.78 Å from a 7-fold site of Hf, with 4 O at 1.63 to 1.85 Å and 1 N at 1.77 Å. One N lies between the sites, with 2 O at 1.29 to 1.31 Å and 1 Si at 1.77 Å. Those two atoms are 1.77 Å apart.", "relaxation_energy_eV": {"HSE06": 1.39, "DD-r²SCAN": 1.45, "HISS": 1.53, "r²SCAN": 1.22}, "phonon_energy_meV": {"HSE06": 42, "DD-r²SCAN": 43, "HISS": 44, "r²SCAN": 42}, "Huang_Rhys_factor": {"HSE06": 30.0, "DD-r²SCAN": 31.0, "HISS": 32.0, "r²SCAN": 26.0}}], "electron_capture": {"reaction": "Si_Hf–N_i(+3) + e⁻ → Si_Hf–N_i(+2)", "centre": "attractive", "energy_released_eV": {"HSE06": 4.61, "DD-r²SCAN": 5.2, "HISS": 5.14, "r²SCAN": 4.13}, "barrier_on_the_curves_eV": {"DD-r²SCAN": "over 2.5", "HISS": "over 2.5"}, "Marcus's_barrier_eV": {"HSE06": 1.94, "DD-r²SCAN": "over 2.5", "HISS": 2.19, "r²SCAN": 1.94}, "emitted_light_eV": {"HSE06": 3.22, "DD-r²SCAN": 3.75, "HISS": 3.61, "r²SCAN": 2.91}, "its_width_at_0_K_eV": {"HSE06": 0.61, "DD-r²SCAN": 0.62, "HISS": 0.64, "r²SCAN": 0.58}, "doubts_on_the_cross_section": "In HSE06 the capture releases over three times its relaxation energy, where one vibration gives far too little, and other routes usually take over. The coupling along the line is very weak, as it is where symmetry forbids it, so other vibrations, or a band just past the edge, may carry the capture. An attractive centre often captures much faster through its hydrogen-like states.", "direct_multiphonon_cross_section_at_300_K_cm²": {"HSE06": "under 1e-24", "DD-r²SCAN": "under 1e-24", "HISS": "under 1e-24", "r²SCAN": "under 1e-24"}, "in_HSE06": {"coupling_eV_per_u½Å": 0.0025, "coupling_taken_at": "Si_Hf–N_i(+2)", "Sommerfeld_factor_at_300_K": 31.0}}, "hole_capture": {"reaction": "Si_Hf–N_i(+2) + h⁺ → Si_Hf–N_i(+3)", "centre": "repulsive", "energy_released_eV": {"HSE06": 1.11, "DD-r²SCAN": 1.38, "HISS": 1.44, "r²SCAN": 0.45}, "barrier_on_the_curves_eV": {"HSE06": 0.01, "DD-r²SCAN": 0.0, "HISS": 0.0}, "Marcus's_barrier_eV": {"HSE06": 0.01, "DD-r²SCAN": 0.0, "HISS": 0.0, "r²SCAN": 0.11}, "absorbed_light_that_frees_the_carrier_eV": {"HSE06": 2.5, "DD-r²SCAN": 2.83, "HISS": 2.96, "r²SCAN": 1.67}, "doubts_on_the_cross_section": "A point charge overstates the repulsion of so heavy or weakly screened a carrier.", "direct_multiphonon_cross_section_at_300_K_cm²": {"HSE06": 6.1e-21, "DD-r²SCAN": 9.3e-21, "HISS": 8.9e-21, "r²SCAN": 1.7e-22}, "its_range_among_the_hybrids_in_decades": 0.2, "in_HSE06": {"coupling_eV_per_u½Å": 0.0086, "coupling_taken_at": "Si_Hf–N_i(+3)", "Sommerfeld_factor_at_300_K": 6.9e-06, "coefficient_at_300_K_cm³_per_s": 4e-14, "cross_section_cm²": {"150 K": 1.8e-22, "450 K": 3e-20}, "its_activation_energy_near_300_K_eV": 0.11}}, "agreement_between_methods": {"the_level_lies": {"in the gap's lower half": "HSE06, DD-r²SCAN, HISS and r²SCAN"}, "the_lower_barrier_on_the_curves_is": {"the hole's": "HSE06, DD-r²SCAN, HISS and r²SCAN"}, "the_electron's_capture_is": {"inverted": "HSE06, DD-r²SCAN, HISS and r²SCAN"}, "the_hole's_capture_is": {"not inverted": "HSE06, DD-r²SCAN, HISS and r²SCAN"}, "range_of_λ_among_the_hybrids_as_percent_of_its_mean": 10}, "atoms_in_HSE06": {"orbital_that_takes_the_carrier": "By Löwdin's projections at x = 0.5 and one k-point, which can make like atoms differ, it has 44% on N1 (mostly p), 21% on O1 (mostly p) and 16% on O2 (mostly p), and 1% on the half of the atoms that is furthest from the defect.", "bonds_and_near_distances_that_change_most_Å_from_+3_to_+2": ["O2–Hf1 2.528 → 2.318", "Hf2–O1 2.284 → 2.180", "O1–Hf3 2.496 → 2.412", "Si1–N1 1.858 → 1.774", "O2–N1 1.230 → 1.310", "O1–N1 1.217 → 1.290"], "columns": "atom | place at x = 0, in Å from the defect's middle | move to x = 1, in Å | moments at x = 0 and 1, in μB | Bader charges likewise", "nearest_atoms": ["N1 | 0.23 0.87 -0.21 | 0.03 -0.04 -0.05 | 0.00 0.50 | 0.38 0.02", "Si1 | -0.23 -0.87 0.21 | 0.04 0.05 -0.04 | 0.00 0.03 | 3.28 3.29", "O1 | 1.30 1.24 0.24 | 0.03 0.05 0.05 | 0.00 0.21 | -0.63 -0.78", "O2 | -0.34 1.50 -1.09 | -0.12 0.09 0.05 | 0.00 0.14 | -0.69 -0.83", "O3 | 0.97 -1.67 -0.54 | -0.02 -0.06 0.00 | 0.00 0.01 | -1.52 -1.52", "O4 | -1.63 -1.27 1.01 | 0.03 0.03 -0.03 | 0.00 0.00 | -1.55 -1.55", "O5 | 0.56 -0.77 1.73 | 0.02 0.00 -0.01 | 0.00 0.00 | -1.51 -1.50", "O6 | -1.14 -0.98 -1.36 | 0.00 -0.01 -0.04 | 0.00 0.00 | -1.52 -1.51", "O7 | -1.34 1.61 1.35 | -0.06 0.04 0.07 | 0.00 0.01 | -1.35 -1.35", "Hf1 | -2.45 2.61 -0.23 | 0.06 -0.03 0.01 | 0.00 0.02 | 2.77 2.78", "Hf2 | 2.88 2.73 -0.45 | -0.05 -0.04 0.02 | 0.00 0.02 | 2.77 2.78", "Hf3 | 2.31 0.31 2.33 | -0.03 0.03 -0.04 | 0.00 0.01 | 2.79 2.79"]}, "curves_in_HSE06": {"columns": "x | Q in u½Å | the cell's energy in eV above its own minimum, of Si_Hf–N_i(+3) | of Si_Hf–N_i(+2). Brackets mark a point that the curve leaves out, as one charge's electrons are changing their state there or before it, and a dash one that wasn't obtained.", "points": ["-1.60 | -3.75 | 2.593 | 6.376", "-1.16 | -2.73 | 1.393 | 4.636", "-0.75 | -1.77 | 0.595 | 3.184", "-0.36 | -0.85 | 0.139 | 1.992", "0.00 | 0.00 | 0.000 | 1.107", "0.25 | 0.59 | 0.067 | 0.634", "0.50 | 1.18 | 0.267 | 0.286", "0.75 | 1.76 | 0.598 | 0.073", "1.00 | 2.35 | 1.050 | 0.000", "1.35 | 3.17 | 1.845 | 0.145", "1.71 | 4.01 | (2.744) | 0.604", "2.07 | 4.87 | (3.678) | 1.403", "2.45 | 5.77 | – | 2.601"]}, "host_crystal": {"primitive_cell_Å": ["5.1136 0.0000 -0.0068", "0.0000 5.1816 0.0000", "-0.8647 0.0000 5.2237"], "supercell_matrix": [[-1, 2, -1], [1, 2, 1], [2, -1, -1]], "nearest_image_Å": 12.4, "means_over_directions_in_r²SCAN": {"optical_permittivity": 4.55, "static_permittivity": 17.6, "mean_longitudinal_optical_phonon_meV": 83}, "masses_of_one_band_and_valley_in_HSE06": {"electron": {"density_of_states": 1.6, "harmonic_mean": 1.3}, "hole": {"density_of_states": 3.1, "harmonic_mean": 2.7}}}, "notes_on_the_results": {"notes_with_values_in_HSE06_unless_they_name_another_method": ["This Si_Hf–N_i(+3) lies 0.47 eV above the lowest that was found at that charge, and so is metastable. The level between the two charges' lowest states is at 1.58 eV from the valence band's edge."]}, "run_times": ["HSE06 relaxation and search for lower electronic states in our DFT code, 4 runs (145 atoms): 29 to 56 s each on one H100.", "HSE06 in our DFT code: both charges' relaxations, the points of both curves, and the searches for lower electronic states (145 atoms): 241 s on one H100.", "HSE06 relaxation of the perfect supercell, and band edges in the primitive cell, in our DFT code (144 atoms): 19 s on one H200.", "HSE06 electron–phonon couplings with the band edges in our DFT code (145 atoms): 156 s on one H100.", "DD-r²SCAN in our DFT code: both charges' relaxations, the points of both curves, and the searches for lower electronic states (145 atoms): 290 s on one H100.", "DD-r²SCAN relaxation of the perfect supercell, and band edges in the primitive cell, in our DFT code (144 atoms): 17 s on one H200.", "HISS in our DFT code: both charges' relaxations, the points of both curves, and the searches for lower electronic states (145 atoms): 318 s on one H100.", "HISS relaxation of the perfect supercell, and band edges in the primitive cell, in our DFT code (144 atoms): 49 s on one H200.", "r²SCAN in our DFT code: both charges' relaxations, the points of both curves, and the searches for lower electronic states (145 atoms): 1,498 s on 32 vCPUs (AMD EPYC 9755).", "r²SCAN relaxation of the perfect supercell, and band edges in the primitive cell, in our DFT code (144 atoms): 20 s on 32 vCPUs (AMD EPYC)."]}